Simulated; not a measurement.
{"formula": "Co3Pt", "space_group": "I4/mmm", "property": "orbital make-up of the electronic states", "method": {"name": "r²SCAN, with Löwdin's projections of the states", "program": "our DFT code", "known_error": "In our tests on 61 crystals, our DFT code and VASP agreed within 0.05 eV on a centre and 1 point on a share nine times in ten, but another choice of orbitals often changes a share by 10 to 60% of itself, and typically moves a centre by 0.1 eV, or by 0.3 for an early metal's d and 0.7 for a metal's p."}, "notes": ["Our DFT code projects the states on free atoms' orbitals, made orthogonal by Löwdin's method, and our own script averages over energy, so counts and shares are approximate.", "A shell's centre is the mean energy of the middle 80% of its filled states, over all its element's atoms, and its marks are the means around their 10% and 90% points. Its count includes its share of the bonds, so a formally empty shell has one too.", "Energies are from the Fermi level, and states are counted down to −12 eV. A shell may have gaps between its marks, so its centre is a mean and needn't be a level. Weight in a distant band can pull a mark far out, and the centre too.", "Densities of states are of both spins, and are converged to about 5%, except beside narrow peaks and in dips. Those at the Fermi level are averaged over about 0.1 eV, so beside a steep edge they take in its tail.", "The rest of the states lies in shells that aren't named, such as most elements' outer s, or in no orbital, as between the atoms. Most metals' empty p shells aren't projected on, so their neighbours' counts and shares take in part of that weight.", "These states are calculated without spin–orbit coupling, which would split Pt 5d.", "The remaining notes are on the crystal's structure and ground state.", "r²SCAN puts the magnetic metals Cr, Fe and Co too low in energy beside many of their compounds, so one that has been made can seem unstable, most of all where that element is among its competing phases.", "r²SCAN can give a metal moments that are too large, or that the real one lacks, and can choose the wrong order."], "caution": "The crystal's structure or ground state is in some doubt; see the notes after the results.", "structure": {"cell": {"a": 3.66, "c": 7.257}, "sites": [["Co", "2a", 0, 0, 0], ["Co", "4d", 0, 0.5, 0.25], ["Pt", "2b", 0, 0, 0.5]], "relaxed_in": "r²SCAN", "starting_structure": "a calculated one from the Alexandria database"}, "values": {"filled_shells": {"Co 3d": {"electrons_per_atom": 7.7, "centre_eV": -2.86, "lower_mark_eV": -5.2, "upper_mark_eV": -0.9}, "Pt 5d": {"electrons_per_atom": 9.1, "centre_eV": -4.13, "lower_mark_eV": -6.0, "upper_mark_eV": -1.4}}, "states_at_the_fermi_level_per_eV_per_atom": 0.8, "mean_states_per_eV_per_atom_in_ranges_from_the_fermi_level": {"−1.5 to 0 eV": 1.1, "−0.3 to 0 eV": 0.78, "0 to 0.3 eV": 0.9, "0 to 1.5 eV": 1.09}, "shares_at_the_fermi_level_percent": {"Co 3d": 80, "Pt 5d": 9, "the rest": 11}, "states_at_the_fermi_level_per_eV_per_atom_of_its_element": {"Co 3d": 0.84, "Pt 5d": 0.29}}, "ground_state": {"method": "r²SCAN", "program": "our DFT code", "energy_above_hull_meV_per_atom": 51, "magnetic_order": "ferromagnetic"}, "notes_on_the_results": {"notes": ["Within 1.5 eV of the Fermi level the density of states, per eV and atom and averaged over about 0.1 eV, is highest (2.07) at −1.40 eV. It stays above half of that from −2.58 to −0.88 eV, which reaches beyond those 1.5 eV. Within 1.5 eV of the Fermi level it is lowest (0.52) at the upper end of that range.", "The remaining notes are on the crystal's structure and ground state.", "The crystal lies 51 meV per atom above another structure of this formula, one from the Materials Project in space group P6_3/mmc."]}, "run_times": {"this_property": ["Our DFT code, r²SCAN single point with density of states (4 atoms, 11×11×11 k-mesh, 20×20×20 k-mesh for the density of states, spin-polarised): 24 s on 16 vCPUs (AMD EPYC)."]}}